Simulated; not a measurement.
{"formula": "Al4SnS7", "space_group": "Pc", "property": "relaxed structure and formation energy", "method": {"name": "r²SCAN", "program": "dft", "known_error": "On compounds other than oxides and halides in our tests, it missed measured formation enthalpies by 0.06 eV per atom and volumes by 1.6% on average. Its competing phases and elements may have used any of our builds. Put on one zero, their energies agreed within 0.13 meV per atom in nine of ten, but about one magnetic run in fifty ended in another state."}, "notes": ["A learned potential took the relaxation's first steps, and DFT finished it. No distortion of lower symmetry was looked for, except any that an order of spins or orbitals brings, so the crystal may be unstable against one.", "The values with spin–orbit coupling rest on a further run, with no atom moved. All the others leave it out.", "The hull is built from a list of measured and predicted phases of these elements, in the same method. Most of those were relaxed by a learned potential and then loosely by DFT, which in a few left the potential's cell as it was.", "A label such as Al1 counts that element's sites, in the structure's order.", "The formation energy is relative to fcc Al, grey Sn and orthorhombic S₈.", "Our list of phases has no other structure of this formula, so none was compared.", "The gap in r²SCAN is typically 20 to 30% too narrow, by our tests."], "values": {"formation_energy_eV_per_atom": -1.135, "energy_above_hull_meV_per_atom": 0, "cohesive_energy_eV_per_atom": 4.33, "band_gap_eV": 3.23, "gap_is_direct": false, "least_direct_gap_eV": 3.42, "density_g_per_cm3": 2.68, "volume_Å3_per_atom": 23.33, "magnetic_order": "none", "formation_energy_with_spin_orbit_eV_per_atom": -1.133, "band_gap_with_spin_orbit_eV": 3.2, "least_direct_gap_with_spin_orbit_eV": 3.4, "dimensions_of_bonding": 3, "is_polar": true, "nearest_neighbours_Å": {"Al–S": 2.2, "Sn–S": 2.65}, "neighbours": {"Al1, Al2, Al3 and Al4": "4 S at 2.20 to 2.32 Å [AlS₄ tetrahedron, angles 103 to 117°]", "Sn": "4 S (1 at 2.65, 1 at 2.66 and 2 at 2.96 Å) [SnS₄, all to one side, with angles of 78 to 153°]", "S1, S5, S6 and S7": "2 Al at 2.23 to 2.27 Å (103 to 109° apart) and 1 Sn at 2.65 to 2.96 Å", "S2 and S4": "3 Al at 2.27 to 2.32 Å", "S3": "2 Al at 2.20 Å (105° apart)"}, "shortest_distances_of_other_pairs_Å": {"Al–Al": 3.5, "Al–Sn": 3.51}, "lowest_mixture_of_other_formulas": [{"formula": "Al2S3", "space_group": "I4_1/amd", "share_of_atoms": 0.625, "formation_energy_eV_per_atom": -1.244, "structure_is_from": "the Materials Project"}, {"formula": "Al2Sn2S5", "space_group": "Pna2_1", "share_of_atoms": 0.375, "formation_energy_eV_per_atom": -0.928, "structure_is_by_analogy": true}], "energy_above_that_mixture_meV_per_atom": -10}, "structure": {"cell": {"a": 7.304, "b": 6.405, "c": 12.457, "beta": 106.12}, "sites": [["Al", "2a", 0, 0.0602, 0], ["Al", "2a", 0.249, 0.424, 0.5068], ["Al", "2a", 0.3688, 0.2471, 0.2401], ["Al", "2a", 0.5043, 0.0725, 0.0016], ["Sn", "2a", 0.8462, 0.3676, 0.1958], ["S", "2a", 0.0922, 0.0666, 0.1895], ["S", "2a", 0.2184, 0.2433, 0.9328], ["S", "2a", 0.3605, 0.423, 0.6901], ["S", "2a", 0.47, 0.2592, 0.4339], ["S", "2a", 0.5983, 0.0612, 0.1912], ["S", "2a", 0.7328, 0.2526, 0.9565], ["S", "2a", 0.9667, 0.2685, 0.4374]], "relaxed_in": "r²SCAN", "before_relaxation": {"source": "a guess, made by putting other elements into another crystal's structure, and relaxing or resizing it with learned potentials", "space_group": "Pc", "cell": {"a": 7.3, "b": 6.401, "c": 12.47, "beta": 106.32}, "sites": [["Al", "2a", 0, 0.0588, 0], ["Al", "2a", 0.2462, 0.4238, 0.507], ["Al", "2a", 0.3688, 0.2509, 0.2414], ["Al", "2a", 0.5014, 0.0729, 0.0021], ["Sn", "2a", 0.8453, 0.3717, 0.19], ["S", "2a", 0.0919, 0.0688, 0.1896], ["S", "2a", 0.2158, 0.2437, 0.932], ["S", "2a", 0.355, 0.4192, 0.6906], ["S", "2a", 0.4699, 0.2602, 0.4353], ["S", "2a", 0.5978, 0.0661, 0.1914], ["S", "2a", 0.731, 0.2509, 0.9561], ["S", "2a", 0.9637, 0.2691, 0.4368]]}}, "notes_on_the_results": {"notes": ["Through its 4 S, each Al shares an edge with 0 to 1 Sn, and corners with 5 to 6 Al (Al–S–Al 103 to 112°) and 0 to 2 Sn. Through its 4 S, Sn shares edges with 2 Al, and corners with 4 Al.", "The relaxed crystal is itself among the listed phases, one built by analogy with a form of Ga₄SnS₇.", "No moments survive from a start with parallel spins.", "The band gap is indirect, from the zone-boundary point k = (0.5, 0, 0) to Γ. The least direct gap lies at Γ. Here k is in the reciprocal axes of the conventional cell."]}, "run_times": {"relaxation_and_ground_state": ["The learned potential PET-MAD, first guess at the structure, which DFT may not use (24 atoms): 13 s on 4 vCPUs (AMD EPYC).", "r²SCAN single point, 2 runs (24 atoms): 14 s (72 k-points) and 16 s (24 k-points, spin-polarised) on 16 vCPUs (AMD EPYC).", "r²SCAN single point (24 atoms, 12 k-points): 13 s on 4 vCPUs (AMD EPYC).", "r²SCAN relaxation (24 atoms, 24 k-points, 6 steps): 20 s on 16 vCPUs (AMD EPYC).", "r²SCAN single point with band energies, 2 runs (24 atoms, 24 k-points): 16 s (bands at 21 k-points) and 28 s (bands at 70 k-points) on 16 vCPUs (AMD EPYC).", "r²SCAN+SOC single point with band energies (24 atoms, 12 k-points, bands at 13 k-points): 27 s on 16 vCPUs (AMD EPYC).", "Together these used 34 vCPU-minutes."]}}